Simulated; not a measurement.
{"series": "Mo(CH2CHCH2)Cp(CO)2* + O* → Mo(cyclo[CCHCHCHCH])(CH2CHCH2)(CO)2* + OH* (Cp is cyclopentadienyl, C5H5) on Mo(321)", "what_changes": "the layer that covers the face", "about": "These values are gathered from the members' own records, and the series may have further members that aren't given here. A pair of members is compared in the methods that have both. The methods disagree on it if two put it in opposite orders, each by more than any stated margin, and it's otherwise too close to tell if one is within that margin. Signs are counted likewise. A percentage is null where the mean size is within the margin. Agreement between methods doesn't show that they're right.", "quantities": [{"quantity": "the top above the reactants, in eV", "methods_and_checks": ["Plane-wave PAW DFT. rev-vdW-DF2 made the structures and vibrations, from starts that learned potentials proposed, and r²SCAN+rVV10, optB88-vdW and RPBE are single points on those structures. optB88-vdW is close kin to rev-vdW-DF2, so their agreement shows little. RPBE has no dispersion, so it binds large fragments too weakly, to the slab and to each other. A star marks what is adsorbed. Energies are electronic, with no zero-point energy unless they say so. PET-MAD ran with D3 dispersion. A covered cell keeps its whole layer, and no barrier to getting through that is counted. Against 15 barriers of small molecules on Ru, Rh, Ir and NiAl, derived from measurements (three are those of functionals that match molecular beams, one of them RPBE), the mean absolute error was 0.41 eV (46% of the mean size) in rev-vdW-DF2, 0.50 (55%) in r²SCAN+rVV10, 0.35 (39%) in optB88-vdW and 0.16 (18%) in RPBE. On average rev-vdW-DF2 put the 7 from the gas 0.56 eV (77%) too low, the 5 splittings on the surface 0.29 eV (31%) too low and the 3 recombinations 0.28 eV (22%) too high. In rev-vdW-DF2, 29 differences between them of over 0.2 eV (0.87 on average) were 58% off, and 86% had the right sign. So rev-vdW-DF2 missed our pass mark (0.2 eV and 25%, with differences under 50% off and 85% right in sign). RPBE met it. Trends between faces are barely tested. No measured case had a halogen, a precursor or a large ligand, or was on Mo or a silicide. That check is of clean faces. Among spectators only two values were checked, water's binding among O on Ru and CO's barrier to burning among O on Rh (with 0.44 of a layer, against the measured 0.5), and the mean absolute error was 0.18 eV (20% of the mean size) in rev-vdW-DF2, 0.33 (37%) in r²SCAN+rVV10, 0.18 (21%) in optB88-vdW and 0.27 (30%) in RPBE. These are too few for a pass."], "members": [{"member": "none", "rev-vdW-DF2": 1.21, "r²SCAN+rVV10": 1.28, "optB88-vdW": 1.1, "RPBE": 0.89}, {"member": "O*, 18 in the cell, or 10.8 a nm²", "note": "Its own record lists doubts.", "rev-vdW-DF2": 1.88, "r²SCAN+rVV10": 1.86, "optB88-vdW": 2.01, "RPBE": 2.5}], "agreement": {"margin": 0.05, "all methods but RPBE": {"on_each_member's_sign": {"agree": 2, "disagree": 0}, "on_each_pair's_order": {"agree": 1, "disagree": 0}}, "all methods": {"on_each_member's_sign": {"agree": 2, "disagree": 0}, "on_each_pair's_order": {"agree": 1, "disagree": 0}}, "r²SCAN+rVV10 against rev-vdW-DF2": {"on_each_member's_sign": {"agree": 2, "disagree": 0}, "on_each_pair's_order": {"agree": 1, "disagree": 0}, "mean_difference": 0.025, "mean_absolute_difference_as_percent_of_the_mean_size": 2.9, "mean_absolute_difference_in_changes_between_members_as_percent_of_their_mean_size": 13.4}, "optB88-vdW against rev-vdW-DF2": {"on_each_member's_sign": {"agree": 2, "disagree": 0}, "on_each_pair's_order": {"agree": 1, "disagree": 0}, "mean_difference": 0.01, "mean_absolute_difference_as_percent_of_the_mean_size": 7.8, "mean_absolute_difference_in_changes_between_members_as_percent_of_their_mean_size": 35.8}, "RPBE against rev-vdW-DF2": {"on_each_member's_sign": {"agree": 2, "disagree": 0}, "on_each_pair's_order": {"agree": 1, "disagree": 0}, "mean_difference": 0.15, "mean_absolute_difference_as_percent_of_the_mean_size": 30.4, "mean_absolute_difference_in_changes_between_members_as_percent_of_their_mean_size": 140.3}}}]}